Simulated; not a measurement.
{"formula": "CaC2O4", "space_group": "Pmna", "property": "point defect", "of": {"defect": "S on O's site", "site": ["O", "4h", 0, 0.4667, 0.182]}, "method": {"name": "HSE06 supercell at one k-point, with the atoms held where r²SCAN left them after a search in PBEsol, and corrected for its size", "program": "VASP 6.6.1, with our DFT code for the band gap and the permittivities, and pydefect 0.10.1 for the correction"}, "notes": ["An electron that might trap itself beside it wasn't sought.", "The remaining notes are on the crystal's structure and ground state.", "The gap in r²SCAN is typically 20 to 30% too narrow, by our tests."], "caution": "Some of these results are doubtful; see the notes after them.", "structure": {"cell": {"a": 7.375, "b": 6.198, "c": 9.56}, "sites": [["Ca", "4h", 0, 0.0911, 0.1797], ["C", "4e", 0.3943, 0, 0], ["C", "4h", 0, 0.4335, 0.9307], ["O", "4h", 0, 0.2311, 0.9459], ["O", "4h", 0, 0.4667, 0.182], ["O", "8i", 0.1815, 0.0502, 0.3872]], "relaxed_in": "r²SCAN", "starting_structure": "a calculated one from the Materials Project"}, "values": {"stable_charges": null, "transition_levels": null}, "ground_state": {"method": "r²SCAN", "program": "our DFT code", "energy_above_hull_meV_per_atom": 70, "magnetic_order": "none"}, "notes_on_the_results": {"notes": ["Charges from +2 to −4 were calculated, in a supercell of 56 atoms whose images lie 9.6 Å apart. There, at one mean-value k-point, away from Γ, VASP relaxed 24 defect structures with PBEsol, and then, with r²SCAN, the best at each charge that the defect held. A relaxation stops, often at its first step in the second functional, once it is predicted to gain under 4 meV more in the first or 8 meV in the second, and that gain is counted. One that runs out of steps may have up to 50 meV left. The size correction (after Kumagai and Oba) uses a static permittivity of 4.1 to 4.5 by axis. Of three sites it is on the one that is lowest at a charge of 0, by 0.63 and 0.85 eV in PBEsol. Its other charges were started only there, and on another site its levels may differ. Of the six sites that O has, only three were calculated.", "VASP then ran HSE06 on three of the defect's structures and on the perfect cell, with the atoms held. Those are the states that were stable in r²SCAN or might become so, and the hybrid hasn't tested any other charge. The valence-band top is the perfect cell's highest level, moved by r²SCAN's step from its k-point to the true top, and the gap of 4.9 eV is HSE06's by our DFT code.", "Its levels in HSE06 aren't settled, since the study in r²SCAN, with self-interaction taken out, traps a hole on it, and the hybrid binds it less than that study does, and by under 0.6 eV if at all, on a structure from that study.", "Counting from the valence-band top, the study from r²SCAN's energies, in the same gap, has (+1/0) at 1.21 eV. That study's energy at a charge of +1 isn't plain r²SCAN's, whose self-interaction tends to spread a carrier. The trapped hole's energy is taken from its orbital, as calculated in the same structure without that carrier. Not all of that study's levels are settled.", "These further numbers aren't settled. By HSE06's own states, at +1, 0 and −1, (+1/0) lies 0.29 eV above the valence-band top.", "The remaining notes are on the crystal's structure and ground state.", "The crystal's relaxation began in space group P2/m with 28 atoms in the primitive cell, and ended within 0.03 Å of the higher symmetry of space group Pmna.", "Learned potentials relaxed some other structures of this formula and put them higher, and DFT didn't calculate them, so one may still be lower."], "on_the_method": {"known_error": "This sort of defect wasn't checked systematically, but donors' levels deeper than 0.1 eV were 0.3 eV from measured ones on average, and anion vacancies' 0.5 eV."}}, "run_times": {"this_property": ["Our DFT code, r²SCAN single point (28 atoms, 24 k-points): 14 s on 4 vCPUs (AMD EPYC).", "Our DFT code, r²SCAN single point (28 atoms, 90 k-points): 12 s on 16 vCPUs (AMD EPYC).", "Our DFT code, HSE06 single point with band energies (28 atoms, 12 k-points, bands at 1 k-point): 77 s on 16 vCPUs (AMD EPYC).", "Our DFT code, r²SCAN single point with band energies (28 atoms, 54 k-points, bands at 4 k-points): 9 s on 16 vCPUs (AMD EPYC).", "Our DFT code, r²SCAN DFPT Γ-point phonons, permittivity and Born charges with their ground state (28 atoms, 24 k-points): 17 min on 16 vCPUs (AMD EPYC).", "pydefect, finite-size charge corrections, 39 runs: 2 to 5 s each on 4 vCPUs (AMD EPYC), summing to 94 s.", "Its runs, timed or not, include those on the perfect crystal, and the semilocal search for the defect's structures."]}}